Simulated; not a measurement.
{"formula": "Mg2Al17", "space_group": "R-3m", "property": "plasma frequency and Fermi velocity", "method": {"name": "r²SCAN", "program": "The DFT code and BoltzTraP2 26.3.1", "known_error": "In our tests on 28 metals, its plasma frequencies missed the measured ones by 13% in the median and were mostly too high, most of all in the magnets Fe and FeSn, at 1.7 and 2.6 times the measured."}, "notes": ["BoltzTraP2 interpolated the bands from 11964 irreducible k-points. The sums over the Fermi surface are at 300 K, without spin–orbit coupling. The plasma frequency is Drude's, unscreened. All electrons are taken to have one mean free path λ, which isn't calculated. Correlations that make electrons heavier are left out."], "values": {"plasma_frequency_eV": 7.23, "rms_fermi_velocity_1e5_m_per_s": 9.5, "resistivity_times_mean_free_path_1e-16_ohm_m2": 9.49, "lowest_plasma_frequency_eV": 7.06, "highest_plasma_frequency_eV": 7.31, "resistivity_times_mean_free_path_along_best_axis_1e-16_ohm_m2": 9.43, "resistivity_times_mean_free_path_along_worst_axis_1e-16_ohm_m2": 9.6}, "structure": {"cell": {"a": 9.187, "c": 13.876}, "sites": [["Mg", "6c", 0, 0, 0.3782], ["Al", "6c", 0, 0, 0.0973], ["Al", "9d", 0.5, 0, 0.5], ["Al", "18f", 0.3108, 0, 0], ["Al", "18h", 0.1662, 0.8338, 0.4898]], "relaxed_in": "r²SCAN", "starting_structure": "a calculated one from the Alexandria database"}, "ground_state": {"method": "r²SCAN", "program": "dft", "energy_above_hull_meV_per_atom": 104, "magnetic_order": "none"}, "notes_on_the_results": {"notes": ["The plasma frequency is 7.31 eV in the ab plane and 7.06 along c, with a root mean square of 7.23. On their own k-mesh, these sums have 0.39 states per eV and atom at the Fermi level.", "The resistivity times λ is 9.43 × 10⁻¹⁶ Ω m² in the ab plane and 9.60 along c, with a harmonic mean of 9.49."]}, "run_times": {"this_property": ["r²SCAN single point with band energies, 22 runs (19 atoms, 175 k-points): from 5 s (bands at 88 k-points) to 96 s (bands at 1,495 k-points) on 16 vCPUs, summing to 12 min.", "BoltzTraP2, band interpolation and Boltzmann transport, 5 runs (19 atoms, 9 bands): from 4 s (31 irreducible k-points) to 21 s (1,243 irreducible k-points) on 4 vCPUs (Intel Xeon), summing to 53 s.", "BoltzTraP2, band interpolation and Boltzmann transport, 2 runs (19 atoms, 9 bands): 82 s (3,984 irreducible k-points) and 8.5 min (11,964 irreducible k-points) on 32 vCPUs (Intel Xeon).", "Together these used 8.5 vCPU-hours."]}}